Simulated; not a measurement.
{"formula": "LiMoO2", "space_group": "C2/m", "property": "magnetic ordering temperature, exchange couplings and magnons", "method": {"name": "r²SCAN linear response, with a classical Monte Carlo", "program": "The DFT code and UppASD 6.0.2"}, "notes": ["These values belong to the calculated collinear order, which may well not be the real one, and another order would have others.", "The spins are turned slightly, with all the electrons free to relax, and the energy is mapped on E = −Σ J e·e over pairs of unit vectors, so a positive J favours parallel spins.", "The response leaves out the U with which the crystal was relaxed.", "The model leaves out anisotropy, which can hold a collinear order against a small gain.", "The Curie–Weiss temperature is much rougher than an ordering temperature, and can have the wrong sign where couplings compete.", "A coupling's neighbours are the number of such pairs that an atom of its first site has, on average.", "With the same couplings, quantum spins S would have mean-field and Curie–Weiss temperatures (S + 1)/S times as large as these classical ones.", "The remaining notes are on the crystal's structure and ground state.", "The gap in r²SCAN+U may be too narrow, but a U on Mo or W can also open a gap in a crystal that is really a metal.", "r²SCAN+U can choose the wrong magnetic order, or give one to a crystal that really has none."], "caution": "Some of these results are doubtful; see the notes after them.", "values": {"neel_temperature_K": null, "mean_field_temperature_K": null, "curie_weiss_temperature_K": -2180, "model_keeps_the_order": false, "magnon_bandwidth_meV": null, "mean_spins_with_what_they_induce_μB": {"Mo": 2.27}, "chief_couplings": [{"pair": "Mo–Mo", "distance_Å": 3.01, "neighbours": 2, "spins": "opposed", "J_meV": -86.2}, {"pair": "Mo–Mo", "distance_Å": 3.08, "neighbours": 2, "spins": "opposed", "J_meV": -167.7}, {"pair": "Mo–Mo", "distance_Å": 3.08, "neighbours": 2, "spins": "parallel", "J_meV": -32.1}, {"pair": "Mo–Mo", "distance_Å": 5.25, "neighbours": 2, "spins": "parallel", "J_meV": -6.0}, {"pair": "Mo–Mo", "distance_Å": 5.25, "neighbours": 2, "spins": "opposed", "J_meV": 0.1}, {"pair": "Mo–Mo", "distance_Å": 5.38, "neighbours": 2, "spins": "parallel", "J_meV": -11.1}, {"pair": "Mo–Mo", "distance_Å": 6.01, "neighbours": 2, "spins": "parallel", "J_meV": 12.2}, {"pair": "Mo–Mo", "distance_Å": 6.13, "neighbours": 6, "spins": "half opposed", "J_meV": {"from": -0.35, "to": -0.02}}, {"pair": "Mo–Mo", "distance_Å": 6.16, "neighbours": 4, "spins": "opposed", "J_meV": 4.9}]}, "structure": {"cell": {"a": 5.376, "b": 3.006, "c": 5.342, "beta": 110.21}, "sites": [["Li", "2c", 0, 0, 0.5], ["Mo", "2b", 0, 0.5, 0], ["O", "4i", 0.2562, 0, 0.2428]], "relaxed_in": "r²SCAN+U (U = 2.7 eV on Mo)", "starting_structure": "a calculated one from the Materials Project"}, "ground_state": {"method": "r²SCAN+U", "program": "dft", "energy_above_hull_meV_per_atom": 0, "magnetic_order": "antiferromagnetic", "kind_of_order_is_decided_in_this_method": null}, "notes_on_the_results": {"notes": ["In this calculation it is an insulator.", "All of one atom's couplings add up to: Mo +417 meV. In such a sum each counts as positive where it favours this order. The model fades them out between 7 and 14 Å, and each sum is of the faded ones, though the chief couplings are given whole. Pairs that the crystal's symmetry relates have different couplings in this order, which no Heisenberg model on a rigid lattice would give. One cause may be that the order strains the cell, so that the pairs' lengths differ from those listed by up to 0.13 Å. The couplings are therefore averaged for all but the magnons, and then add up to: Mo +160 meV. In the model, parallel spins lie 362 meV per spin above this order, with the structure held.", "Cooled in UppASD, the model ends in another collinear order, 51 meV per spin below this order. That gain is 39.1% of the cooled state's energy. In that state the Mo–Mo pairs at 3.01 Å that are opposed in this order have a mean cosine of +1.00, and the Mo–Mo pairs at 3.08 Å that are parallel in this order have a mean cosine of −1.00.", "In a classical Monte Carlo (UppASD) the cooled state orders at 363 K, against 1010 K in mean field. Since that state isn't the collinear order that was calculated, neither of its temperatures is given as a value. Couplings from small turns may not hold so far from the calculated order, so they suggest only that turning some spins would lower it. In one direction its order has next to no stiffness, since its layers or chains are hardly coupled or since couplings cancel, and a lone layer or chain of such spins never quite orders. So the Monte Carlo's figure is only an estimate: the temperature at which the order spreads across the finite sample that was simulated, or across one of its layers. Whether and where the real crystal orders would depend on its anisotropy and on quantum fluctuations, which are left out.", "The response is on a k-mesh of 150 points, with a smearing of 0.05 eV.", "The remaining notes are on the crystal's structure and ground state.", "Whether the kind of order is decided isn't given, since it didn't pass our checks.", "The crystal's relaxation began in space group C2/m with 8 atoms in the primitive cell, and ended within 0.03 Å of a smaller cell in that group.", "The lowest calculated mixture of competing phases rests on the fitted energy of Mo, with which that metal's compounds are usually off by 0.1 eV for each of its atoms, and seldom by over 0.3. Alloys and other metal-rich compounds of Mo are left out in r²SCAN+U, and one of them might lower the mixture.", "In its magnetic order, a distortion shifts atoms by up to 0.08 Å, which is averaged out in the structure that is given.", "A U works against bonds between atoms of Mo or W, and favours moments in their place. In this crystal, atoms of Mo or W have moments, and their polyhedra share edges or faces. Not all such neighbours really bond. But if these do, their moments, their couplings and the gap may be false, and a form with shorter bonds may be more stable. An oxide may also seem much more stable than it is: of 36 with such moments, the U lowered the energy above the hull in 28, and by over 100 meV per atom in 11."]}, "run_times": {"this_property": ["r²SCAN single point (16 atoms, 100 k-points, spin-polarised, light settings): 5 s on 16 vCPUs (AMD EPYC).", "r²SCAN single point with exchange couplings (16 atoms, 150 k-points, spin-polarised): 4.0 min on 16 vCPUs (Intel Xeon).", "UppASD, classical Heisenberg Monte Carlo temperature scan with the model's ground state and spin waves (4 spins and 584 couplings per cell, supercells of some thousands of spins): 6.3 min on 2 vCPUs (AMD EPYC).", "Together these used 78 vCPU-minutes."]}}